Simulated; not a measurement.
{"title": "Ga(CH₃)₂* + H* → GaCH₃* + CH₄(g), at the two atoms of one dimer (Ge–Ga(CH₃)₂ and Ge–H) on otherwise H-covered Ge(001)-2×1", "sort": "elimination from an adsorbed fragment", "process": "epitaxy on Ge from the vapour, or its doping, pretreatment or contamination", "equation": "Ga(CH₃)₂* + H* → GaCH₃* + CH₄(g)", "surface": "H-covered Ge(001)-2×1: rows of dimers, eight to a cell. Each dangling bond bears H, except at the reacting site. The site is the two atoms of one dimer (Ge and Ge), of which the first bears Ga(CH₃)₂ and the second H. In the equation, * marks a group on the surface.", "series": [{"series": "elimination from an adsorbed fragment, as the reaction changes (crystal: Ge; face: (001)-2×1; cover of the other sites: H; site: the two atoms of one dimer)", "what_changes": "the reaction", "here": "Ga(CH₃)₂* + H* → GaCH₃* + CH₄(g), at the two atoms of one dimer (Ge–Ga(CH₃)₂ and Ge–H)"}, {"series": "elimination from an adsorbed fragment, as the crystal changes (reaction: Ga(CH₃)₂* + H* → GaCH₃* + CH₄(g); face: (001)-2×1; cover of the other sites: H; site: the two atoms of one dimer)", "what_changes": "the crystal", "here": "Ge, at the two atoms of one dimer (Ge–Ga(CH₃)₂ and Ge–H)"}, {"series": "elimination from an adsorbed fragment, as the face changes (reaction: Ga(CH₃)₂* + H* → GaCH₃* + CH₄(g); crystal: Ge; cover of the other sites: H)", "what_changes": "the face", "here": "(001)-2×1, at the two atoms of one dimer (Ge–Ga(CH₃)₂ and Ge–H)"}, {"series": "elimination from an adsorbed fragment, as the site changes (reaction: Ga(CH₃)₂* + H* → GaCH₃* + CH₄(g); crystal: Ge; face: (001)-2×1; cover of the other sites: H)", "what_changes": "the site", "here": "at the two atoms of one dimer (Ge–Ga(CH₃)₂ and Ge–H)"}], "method": {"slab": "The slab has 7 atomic layers, and was built at the bulk's r²SCAN+rVV10 lattice constants. Its lowest two layers are held, as is the underside's ending of H. The top's reconstruction and cover were chosen, and weren't tested against others. For this record DFT relaxed all but the 64 held atoms of the slab's 168 (GaGe₁₁₂C₂H₅₃), in a periodic cell of 16.00 by 16.00 Å at 90° (2.56 nm²) that is 27.5 Å high.", "dft": "Plane-wave PAW DFT in our DFT code, with a cutoff of 510 eV (around which the plane waves fade out), the single k-point (0.25, 0.25), Gaussian smearing of 0.02 eV and a dipole correction. Each gas is one molecule in a box, at the same cutoff. Structures were converged on r²SCAN+rVV10's own forces, to 0.03 eV/Å unless a doubt says otherwise, by our optimiser, in which a learned potential only chooses the next point. Each energy is then a single point with a search for lower electronic states, magnetic ones included. The values in HSE06-D3(BJ), rev-vdW-DF2, RPBE and ωB97M-V are such single points on r²SCAN+rVV10's structures, and not those methods' own minima or saddles. RPBE has no dispersion term, so can put a state that dispersion binds, as it does a large adsorbed molecule, far too high.", "search": "Paths were searched with the potential PET-MAD (PET-MAD-S 1.6, learned from r²SCAN without spin), with D3(BJ) added. From 4 choices of reacting atoms it relaxed 102 poses with the bonds half made, tried to climb from 16 of them to saddles, and drove the bonds from 10 other starts, and found 6 paths, repeats included. The choices were of these sorts: the group's CH₃ leaves with the other site's H; the group's CH₃ leaves with the other site's H, and its Ga atom bonds to that site. 2 of the lowest paths were then tried in DFT. The record gives one that runs downhill from the gas if there is one, and otherwise the lowest, preferring those without side reactions. Each saddle has a negative curvature in DFT, and was followed down on both sides. A lower path, or another reaction altogether, may exist.", "clusters": "A value “on a cluster” is the slab's in ωB97M-V, plus the named method's less ωB97M-V's on C2H15GaGe4, which is cut from each structure around the reacting atoms, with H on its 8 cut bonds. A gas is its own cluster. Those runs are our DFT code's, all-electron and scalar-relativistic, with the functionals in x2c-TZVPPall with added diffuse functions, and with no counterpoise correction. CCSD(T) is on restricted Hartree–Fock orbitals, with a frozen core and frozen natural orbitals, in x2c-TZVPPall, and MP2 adds the step to x2c-QZVPPall with diffuse functions, without extrapolating. Whatever the cluster leaves out, such as most of a molecule's binding by dispersion, stays the hybrid's. As a test of the cut, the change from r²SCAN+rVV10 to ωB97M-V in the barrier differs by 0.02 eV between cluster and slab, or 1% of that value.", "zero_point_terms": "They are harmonic, from the vibrations of 14 atoms at and around the reacting bonds, with all the others held. Each is for r²SCAN+rVV10's own states, and needn't suit a method whose value is between others."}, "known_errors": ["This sort of step hasn't been checked against measurements. Where 17 of our saddles' energies from the gas were set against experiments, mostly for small molecules on silicon and metals, r²SCAN+rVV10 was off by 0.38 eV on average (70% of their mean size), and too low in 16. On the same structures the error was 0.30 eV (55%) in rev-vdW-DF2, 0.28 eV (51%) in RPBE.", "In 94 random steps of this kind, a second search with two to four times the tries found a path more than 0.1 eV lower, or one with no barrier, in 6, where barriers averaged 1.0 eV. Six slower ones hadn't ended, and neither search can find a mechanism that wasn't among its routes.", "On our structures, mostly of non-metals, VASP's single points repeated 133 of r²SCAN+rVV10's barriers to 0.008 eV on average (1% of their mean size), and 159 reaction energies to 0.012 eV (1%). A finer k-mesh moved such values by under 0.01 eV on average (under 1%), and by 0.17 eV at most.", "Energies are electronic ones, extrapolated to no smearing, with no zero-point, thermal or entropy terms and no spin–orbit coupling. They hold for this slab and coverage, and the slab's size wasn't varied for this case."], "reacting_bonds": {"site_and_mechanism": "the group's CH₃ leaves with the other site's H", "bonds_to_form": ["C161–H159"], "bonds_to_break": ["Ga160–C161", "Ge12–H159"]}, "outcome": "One saddle was found on the path.", "values": [{"quantity": "barrier", "definition": "The energy of the saddle less that of the surface before the step. The path itself starts 0.04 eV above the latter, and no barrier between those two was calculated.", "eV": {"r²SCAN+rVV10": 1.68, "CCSD(T) on a cluster": 1.98, "HSE06-D3(BJ)": 1.8, "rev-vdW-DF2": 1.61, "RPBE": 1.77, "ωB97M-V": 2.08}, "agreement": "The slab's 4 methods with dispersion span 0.47 eV, or 28% of r²SCAN+rVV10's value.", "zero_point_term_to_add_eV": {"r²SCAN+rVV10": -0.04}}, {"quantity": "reverse barrier", "definition": "The energy of the saddle less that of the path's end.", "eV": {"r²SCAN+rVV10": 1.27, "CCSD(T) on a cluster": 1.41, "HSE06-D3(BJ)": 1.3, "rev-vdW-DF2": 1.29, "RPBE": 1.45, "ωB97M-V": 1.41}, "agreement": "The slab's 4 methods with dispersion span 0.14 eV, or 11% of r²SCAN+rVV10's value.", "zero_point_term_to_add_eV": {"r²SCAN+rVV10": -0.12}}, {"quantity": "reaction energy", "definition": "The energy of the products apart less that of the surface before the step. It's negative where the step releases energy. The surface after was relaxed from this path's end, and may not be in its lowest form.", "eV": {"r²SCAN+rVV10": 0.59, "CCSD(T) on a cluster": 0.75, "HSE06-D3(BJ)": 0.69, "rev-vdW-DF2": 0.44, "RPBE": 0.22, "ωB97M-V": 0.88}, "agreement": "The slab's 4 methods with dispersion agree on the sign, and span 0.44 eV, or 75% of r²SCAN+rVV10's value. RPBE, without dispersion, has the same sign as r²SCAN+rVV10.", "zero_point_term_to_add_eV": {"r²SCAN+rVV10": 0.05}}, {"quantity": "reaction energy before anything leaves", "definition": "The energy of the path's end less that of the surface before the step.", "eV": {"r²SCAN+rVV10": 0.41, "CCSD(T) on a cluster": 0.57, "HSE06-D3(BJ)": 0.51, "rev-vdW-DF2": 0.32, "RPBE": 0.33, "ωB97M-V": 0.67}, "agreement": "The slab's 4 methods with dispersion agree on the sign, and span 0.35 eV, or 85% of r²SCAN+rVV10's value. RPBE, without dispersion, has the same sign as r²SCAN+rVV10.", "zero_point_term_to_add_eV": {"r²SCAN+rVV10": 0.08}}, {"quantity": "desorption energy of what leaves", "definition": "The energy of the products apart less that of the path's end. It includes the surface's relaxation afterwards, and no barrier to it was searched for.", "eV": {"r²SCAN+rVV10": 0.18, "CCSD(T) on a cluster": 0.19, "HSE06-D3(BJ)": 0.19, "rev-vdW-DF2": 0.12, "RPBE": -0.1, "ωB97M-V": 0.2}, "agreement": "The slab's 4 methods with dispersion agree on the sign, and span 0.08 eV, or 44% of r²SCAN+rVV10's value. RPBE, without dispersion, has the opposite sign to r²SCAN+rVV10.", "zero_point_term_to_add_eV": {"r²SCAN+rVV10": -0.04}}], "rate_constants": {"about": "log₁₀ of rates in s⁻¹ over one saddle at one site, by harmonic transition-state theory. Each takes its method's energies, and r²SCAN+rVV10's quantum vibrations of the atoms that the zero-point terms cover, with those under 50 cm⁻¹ raised to that. The spread is that of the methods with dispersion. It isn't the whole error, since tunnelling, other paths, anharmonic motion and the other atoms' entropy are left out. None is given where a barrier is too low for the theory, or from a molecule that the method binds by under 3kT. They haven't been checked against measurements, and aren't rates of growth or etching.", "tables": [{"of": "From the surface before the step over the saddle.", "rates": [{"celsius": 300, "log10_per_second": {"r²SCAN+rVV10": -2.0, "CCSD(T) on a cluster": -4.7, "HSE06-D3(BJ)": -3.1, "rev-vdW-DF2": -1.4, "RPBE": -2.8, "ωB97M-V": -5.5}, "spread_in_decades": 4.1}, {"celsius": 400, "log10_per_second": {"r²SCAN+rVV10": 0.1, "CCSD(T) on a cluster": -2.1, "HSE06-D3(BJ)": -0.8, "rev-vdW-DF2": 0.7, "RPBE": -0.6, "ωB97M-V": -2.9}, "spread_in_decades": 3.6}, {"celsius": 500, "log10_per_second": {"r²SCAN+rVV10": 1.7, "CCSD(T) on a cluster": -0.2, "HSE06-D3(BJ)": 0.9, "rev-vdW-DF2": 2.2, "RPBE": 1.1, "ωB97M-V": -0.9}, "spread_in_decades": 3.1}]}, {"of": "Backwards from the path's end over the saddle. The molecule can desorb instead, so this doesn't rank gases by how readily they react.", "rates": [{"celsius": 300, "log10_per_second": {"r²SCAN+rVV10": null, "CCSD(T) on a cluster": -0.5, "HSE06-D3(BJ)": 0.5, "rev-vdW-DF2": null, "RPBE": null, "ωB97M-V": -0.5}}]}]}, "states": {"about": "All of these are r²SCAN+rVV10's, unless a key names another method. An atom's number is its place in the cell, and a bonded neighbour is any atom within about 1.3 times the sum of the covalent radii, which at a saddle can be a mere contact. Energies count from the surface before the step, with any arriving gas far away. An imaginary wavenumber is from DFT's curvature along a direction that the optimiser's model gave, so its size is a lower limit. Stiff vibrations are the harmonic ones above 1300 cm⁻¹, of the atoms around the reacting bonds alone. Bader's charges are left out where their basins were doubtful, and on a slab with covalent bonds between like atoms, where their signs can mislead. Löwdin's are on another scale, and are too positive by the electrons that their orbitals miss, as their mean shows. A slab's gap and edges are those of the whole thin slab at its k-points, surface states and underside included, so they aren't the material's own. Those points omit Γ, so they can overstate even the slab's gap, and serve only to compare states. Where a molecule has no bound empty level, its LUMO is a state of its box. The dipole is the whole cell's, and is positive where its positive end is on top.", "in_order": [{"state": "the surface before the step", "is": "a minimum", "energy_eV": 0.0, "lengths_Å": {"C161–H159": 4.15, "Ga160–C161": 1.96, "Ge12–H159": 1.54}, "bonded_neighbours_Å": {"Ge12": "H159 1.54, Ge24 2.45, Ge28 2.45, Ge11 2.51", "H159": "Ge12 1.54", "Ga160": "C161 1.96, C165 1.96, Ge11 2.43", "C161": "H164 1.09, H163 1.09, H162 1.09, Ga160 1.96"}, "loewdin_charges_e": {"Ge12": 0.1, "H159": -0.03, "Ga160": 0.72, "C161": -0.77, "mean of all atoms": 0.03}, "gap_eV": {"r²SCAN+rVV10": 1.77, "HSE06-D3(BJ)": 2.16}, "band_edges_from_the_vacuum_eV": {"r²SCAN+rVV10": {"highest_filled": -4.96, "lowest_empty": -3.19}, "HSE06-D3(BJ)": {"highest_filled": -5.14, "lowest_empty": -2.98}}, "dipole_e_Å": 0.42}, {"state": "the path's start", "is": "a minimum", "energy_eV": 0.04, "lengths_Å": {"C161–H159": 3.75, "Ga160–C161": 1.96, "Ge12–H159": 1.55}}, {"state": "the saddle", "is": "a saddle", "energy_eV": 1.68, "lengths_Å": {"C161–H159": 1.48, "Ga160–C161": 2.18, "Ge12–H159": 1.92}, "angles_deg": {"Ga160–C161–H159": 57, "Ge12–H159–C161": 158}, "imaginary_wavenumber_per_cm": 1220, "bonded_neighbours_Å": {"Ge12": "H159 1.92, Ge24 2.45, Ge28 2.46, Ge11 2.57, Ga160 2.80", "H159": "Ga160 1.84, Ge12 1.92", "Ga160": "H159 1.84, C165 1.95, C161 2.18, Ge11 2.38, Ge12 2.80", "C161": "H162 1.09, H164 1.09, H163 1.10, Ga160 2.18"}, "loewdin_charges_e": {"Ge12": -0.11, "H159": 0.16, "Ga160": 0.55, "C161": -0.69, "mean of all atoms": 0.03}, "gap_eV": {"r²SCAN+rVV10": 1.71, "HSE06-D3(BJ)": 2.09}, "dipole_e_Å": 0.6}, {"state": "the path's end", "is": "a minimum", "energy_eV": 0.41, "lengths_Å": {"C161–H159": 1.09, "Ga160–C161": 3.06, "Ge12–H159": 3.55}, "bonded_neighbours_Å": {"Ge12": "Ga160 2.44, Ge28 2.45, Ge24 2.45, Ge11 2.62", "H159": "C161 1.09", "Ga160": "C165 1.95, Ge11 2.42, Ge12 2.44", "C161": "H164 1.09, H162 1.09, H163 1.09, H159 1.09"}, "loewdin_charges_e": {"Ge12": -0.11, "H159": 0.19, "Ga160": 0.48, "C161": -0.64, "mean of all atoms": 0.03}, "gap_eV": {"r²SCAN+rVV10": 1.56, "HSE06-D3(BJ)": 1.92}, "dipole_e_Å": 0.6, "other_bonds_since_the_reactants": "Ge12–Ga160 formed"}, {"state": "the surface after the step", "is": "a minimum", "stiff_vibrations_per_cm": [1431, 1443, 3025, 3116, 3144], "bonded_neighbours_Å": {"Ge12": "Ga160 2.43, Ge28 2.44, Ge24 2.45, Ge11 2.63", "Ga160": "C165 1.95, Ge11 2.42, Ge12 2.43"}, "loewdin_charges_e": {"Ge12": -0.1, "Ga160": 0.48, "mean of all atoms": 0.03}, "gap_eV": {"r²SCAN+rVV10": 1.5, "HSE06-D3(BJ)": 1.87}, "band_edges_from_the_vacuum_eV": {"r²SCAN+rVV10": {"highest_filled": -4.84, "lowest_empty": -3.34}, "HSE06-D3(BJ)": {"highest_filled": -4.99, "lowest_empty": -3.12}}, "dipole_e_Å": 0.46, "other_bonds_since_the_reactants": "Ge12–Ga160 formed"}, {"state": "the leaving gas", "is": "a molecule of CH₄", "lengths_Å": {"C161–H159": 1.09}, "bonded_neighbours_Å": {"H159": "C161 1.09", "C161": "H162 1.09, H164 1.09, H159 1.09, H163 1.09"}, "loewdin_charges_e": {"H159": 0.21, "C161": -0.65, "mean of all atoms": 0.04}, "homo_lumo_gap_eV": {"r²SCAN+rVV10": 9.74, "HSE06-D3(BJ)": 10.18}}]}, "structures": {"about": "Positions in Å of the reacting groups and the atoms that hold them, with the vacuum along +z. The slab is periodic in its plane, so two bonded atoms may be printed a cell apart. The minima and saddles are r²SCAN+rVV10's.", "the path's start": "Ge11 8.67 8.00 15.41; Ge12 11.21 8.00 15.30; Ge24 11.88 5.99 14.07; Ge28 11.88 10.01 14.07; H159 11.76 8.00 16.75; Ga160 8.91 8.00 17.82; C161 9.08 9.74 18.72; H162 9.78 10.38 18.18; H163 8.12 10.25 18.73; H164 9.43 9.61 19.74; C165 9.15 6.28 18.71", "the saddle": "Ge11 8.76 8.01 15.26; Ge12 11.33 7.98 15.44; Ge24 11.89 6.01 14.09; Ge28 11.87 9.98 14.10; H159 11.02 8.62 17.23; Ga160 9.47 7.68 17.51; C161 10.45 9.45 18.31; H162 10.38 10.38 17.74; H163 9.67 9.47 19.09; H164 11.40 9.39 18.84; C165 9.84 6.25 18.79", "the path's end": "Ge11 8.69 8.00 15.34; Ge12 11.31 8.01 15.37; Ge24 11.89 6.01 14.07; Ge28 11.88 10.01 14.08; H159 10.55 10.11 18.13; Ga160 9.97 7.68 17.38; C161 9.85 10.31 18.94; H162 9.80 11.39 19.07; H163 8.85 9.96 18.69; H164 10.19 9.84 19.86; C165 10.06 6.75 19.08"}, "run_times": ["relaxations with the learned potential PET-MAD and D3(BJ) (168 atoms): 59 s on 8 vCPUs (AMD EPYC).", "search for the step's paths with the learned potential PET-MAD and D3(BJ) (168 atoms): 2,318 s on 16 vCPUs (AMD EPYC).", "r²SCAN+rVV10 relaxation in our DFT code, with the learned potential PET-MAD choosing the steps, 2 runs (163 to 168 atoms): 259 to 370 s each on 16 vCPUs (AMD EPYC, Intel Xeon).", "r²SCAN+rVV10 single point in our DFT code, with a search for lower electronic states, 6 runs (163 to 168 atoms): 352 to 3,294 s each on 16 vCPUs (AMD EPYC, Intel Xeon).", "r²SCAN+rVV10 search for saddles and their ends in our DFT code, with the learned potential PET-MAD choosing the steps (168 atoms): 13,376 s on 16 vCPUs (Intel Xeon).", "r²SCAN+rVV10 relaxation of a molecule in our DFT code, with the learned potential PET-MAD choosing the steps (5 atoms): 16 s on 8 vCPUs (AMD EPYC).", "r²SCAN+rVV10 single point of a molecule in our DFT code, with a search for lower electronic states (5 atoms): 13 s on 8 vCPUs (AMD EPYC).", "rev-vdW-DF2 single point of a molecule in our DFT code, with a search for lower electronic states (5 atoms): 15 s on 8 vCPUs (AMD EPYC).", "RPBE single point of a molecule in our DFT code, with a search for lower electronic states (5 atoms): 11 s on 8 vCPUs (AMD EPYC).", "HSE06-D3(BJ) single point of a molecule in our DFT code, with a search for lower electronic states (5 atoms): 17 s on 8 vCPUs (AMD EPYC).", "ωB97M-V single point of a molecule in our DFT code, with a search for lower electronic states (5 atoms): 45 s on 8 vCPUs (AMD EPYC).", "rev-vdW-DF2 single point in our DFT code, with a search for lower electronic states (168 atoms): 235 s on 16 vCPUs (AMD EPYC).", "RPBE single point in our DFT code, with a search for lower electronic states (168 atoms): 216 s on 16 vCPUs (AMD EPYC).", "HSE06-D3(BJ) single point in our DFT code, with a search for lower electronic states (168 atoms): 46 s on one H100.", "ωB97M-V single point in our DFT code, with a search for lower electronic states (168 atoms): 135 s on one H100.", "rev-vdW-DF2 single points on 3 structures in our DFT code, with a search for lower electronic states (168 atoms): 689 s on 16 vCPUs (AMD EPYC).", "RPBE single points on 3 structures in our DFT code, with a search for lower electronic states (168 atoms): 504 s on 16 vCPUs (AMD EPYC).", "HSE06-D3(BJ) single points on 3 structures in our DFT code, with a search for lower electronic states (168 atoms): 128 s on one H100.", "ωB97M-V single points on 3 structures in our DFT code, with a search for lower electronic states (168 atoms): 416 s on one H100.", "r²SCAN+rVV10 force constants by finite differences in our DFT code, 4 runs (163 to 168 atoms): 2,368 to 7,976 s each on 16 vCPUs (AMD EPYC, Intel Xeon, Intel Xeon 6975P-C).", "r²SCAN+rVV10 force constants by finite differences in our DFT code (5 atoms): 81 s on 8 vCPUs (AMD EPYC).", "single points of a molecule or a capped cluster in HSE06-D3(BJ), ωB97M-V, r²SCAN+rVV10, in a triple-zeta basis, in our DFT code, 5 runs (5 to 22 atoms): 15 to 91 s each on 8 vCPUs (AMD EPYC, AMD EPYC 9755, Intel Xeon).", "CCSD(T) of a molecule or a capped cluster in a triple-zeta basis, with MP2 in a quadruple-zeta one, in our DFT code, 4 runs (17 to 22 atoms): 48 to 190 s each on 32 vCPUs (AMD EPYC, Intel Xeon).", "CCSD(T) of a molecule or a capped cluster in a triple-zeta basis, with MP2 in a quadruple-zeta one, in our DFT code (5 atoms): 4 s on 8 vCPUs (AMD EPYC)."]}